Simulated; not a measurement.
{"formula": "TiTa3Mo4", "space_group": "P4/mmm", "property": "plasma frequency and Fermi velocity", "method": {"name": "r²SCAN", "program": "The DFT code and BoltzTraP2 26.3.1", "known_error": "In our tests on 28 metals, its plasma frequencies missed the measured ones by 13% in the median and were mostly too high, most of all in the magnets Fe and FeSn, at 1.7 and 2.6 times the measured."}, "notes": ["BoltzTraP2 interpolated the bands from 160 irreducible k-points. The sums over the Fermi surface are at 300 K, without spin–orbit coupling. The plasma frequency is Drude's, unscreened. All electrons are taken to have one mean free path λ, which isn't calculated. Correlations that make electrons heavier are left out."], "values": {"plasma_frequency_eV": 7.44, "rms_fermi_velocity_1e5_m_per_s": 5.83, "resistivity_times_mean_free_path_1e-16_ohm_m2": 5.88, "lowest_plasma_frequency_eV": 7.34, "highest_plasma_frequency_eV": 7.65, "resistivity_times_mean_free_path_along_best_axis_1e-16_ohm_m2": 5.83, "resistivity_times_mean_free_path_along_worst_axis_1e-16_ohm_m2": 5.98}, "structure": {"cell": {"a": 4.526, "c": 6.409}, "sites": [["Ti", "1a", 0, 0, 0], ["Ta", "1b", 0, 0, 0.5], ["Ta", "1c", 0.5, 0.5, 0], ["Ta", "1d", 0.5, 0.5, 0.5], ["Mo", "4i", 0, 0.5, 0.2498]], "relaxed_in": "r²SCAN", "starting_structure": "a calculated one from the Alexandria database"}, "ground_state": {"method": "r²SCAN", "program": "dft", "energy_above_hull_meV_per_atom": 34, "magnetic_order": "none"}, "notes_on_the_results": {"notes": ["The plasma frequency is 7.34 eV in the ab plane and 7.65 along c, with a root mean square of 7.44. On their own k-mesh, these sums have 1.02 states per eV and atom at the Fermi level.", "The resistivity times λ is 5.83 × 10⁻¹⁶ Ω m² in the ab plane and 5.98 along c, with a harmonic mean of 5.88."]}, "run_times": {"this_property": ["r²SCAN single point with band energies, 2 runs (8 atoms, 360 k-points): 13 s (bands at 63 k-points) and 15 s (bands at 160 k-points) on 4 vCPUs (AMD EPYC).", "r²SCAN single point with band energies (8 atoms, 360 k-points, bands at 320 k-points): 11 s on 16 vCPUs (AMD EPYC).", "BoltzTraP2, band interpolation and Boltzmann transport, 2 runs (8 atoms, 10 bands): 11 s (63 irreducible k-points) and 11 s (160 irreducible k-points) on 4 vCPUs (AMD EPYC).", "Together these used 6.3 vCPU-minutes."]}}